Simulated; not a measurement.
{"formula": "YAlO3", "space_group": "R-3c", "property": "electric field gradients and quadrupole couplings", "method": {"name": "r²SCAN", "program": "dft", "known_error": "In our tests on 74 crystals, 83 quadrupole couplings of various elements lay typically 10% from the measured ones, and within 25% four times in five, though small ones can be far off."}, "notes": ["The gradients are for atoms at rest. Vzz is the tensor's principal value of largest size. A coupling is the size of eQVzz/h, for the isotope's tabulated quadrupole moment Q (Stone, IAEA, INDC(NDS)-0833, 2021).", "The remaining notes are on the crystal's structure and ground state.", "The gap in r²SCAN is typically 20 to 30% too narrow, by our tests."], "caution": "The crystal's structure or ground state is in some doubt; see the notes after the results.", "values": {"sites": {"Y": {"Vzz_1e21_V_per_m2": 9.04, "asymmetry": 0.0}, "Al": {"Vzz_1e21_V_per_m2": 0.34, "asymmetry": 0.0, "Vzz_axis": "along c", "isotope": "27Al", "quadrupole_coupling_size_MHz": 1.21, "highest_NQR_line_MHz": 0.364}, "O": {"Vzz_1e21_V_per_m2": 2.28, "asymmetry": 0.78, "isotope": "17O", "quadrupole_coupling_size_MHz": 1.41, "highest_NQR_line_MHz": 0.386}}}, "structure": {"cell": {"a": 5.261, "c": 12.638}, "sites": [["Y", "6a", 0, 0, 0.25], ["Al", "6b", 0, 0, 0], ["O", "18e", 0.4264, 0, 0.25]], "relaxed_in": "r²SCAN", "starting_structure": "a calculated one from the Open Quantum Materials Database"}, "ground_state": {"method": "r²SCAN", "program": "dft", "energy_above_hull_meV_per_atom": 26, "magnetic_order": "none"}, "notes_on_the_results": {"notes": ["By Löwdin's projections, Al's p orbital along the axis of Vzz holds 0.46 electrons, and the two across it 0.46 each on average. These counts move charge from anions to cations, so they compare only between sites with like neighbours, and to about 0.03 electron. In our tests an imbalance of under 0.2 electron followed the gradient poorly.", "The remaining notes are on the crystal's structure and ground state.", "The crystal lies 26 meV per atom above another structure of this formula, one from the Materials Project in space group Pnma."]}, "run_times": {"this_property": ["r²SCAN single point with electric field gradients (10 atoms, 7×7×7 k-mesh): 5 s on 4 vCPUs (AMD EPYC).", "r²SCAN single point (10 atoms, 7×7×7 k-mesh): 5 s on 4 vCPUs (AMD EPYC).", "Together these used 40 vCPU-seconds."]}}